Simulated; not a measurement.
{"formula": "K3Sr2SbO6", "space_group": "C2/m", "property": "orbital make-up of the electronic states", "method": {"name": "r²SCAN, with Löwdin's projections of the states", "program": "our DFT code", "known_error": "In our tests on 61 crystals, our DFT code and VASP agreed within 0.05 eV on a centre and 1 point on a share nine times in ten, but another choice of orbitals often changes a share by 10 to 60% of itself, and typically moves a centre by 0.1 eV, or by 0.3 for an early metal's d and 0.7 for a metal's p."}, "notes": ["Our DFT code projects the states on free atoms' orbitals, made orthogonal by Löwdin's method, and our own script averages over energy, so counts and shares are approximate.", "A shell's centre is the mean energy of the middle 80% of its filled states, over all its element's atoms, and its marks are the means around their 10% and 90% points. Its count includes its share of the bonds, so a formally empty shell has one too.", "What a shell has below the lowest energy that is counted, as in the 2s bands of N, O and F, is left out, so its count can be short.", "Energies are from the valence-band top, and states are counted down to −12 eV, or −17 for K 3p and Sb 5s. A shell may have gaps between its marks, so its centre is a mean and needn't be a level. Weight in a distant band can pull a mark far out, and the centre too.", "The shares of the highest filled and the lowest empty state are means over any states that are degenerate with them. Those within 0.3 eV can differ, since a flatter band nearby can outweigh that state.", "The empty d shell of Sr is projected on for the shares, and not for the counts.", "The d shell of Sr is wide enough to take in part of the neighbours' states, so its weight in the filled states can be too high.", "These states are calculated without spin–orbit coupling, which would split Sb 5p.", "The remaining notes are on the crystal's structure and ground state.", "The gap in r²SCAN is typically 20 to 30% too narrow, by our tests."], "caution": "Some of these results are doubtful; see the notes after them.", "structure": {"cell": {"a": 6.126, "b": 10.603, "c": 6.474, "beta": 108.59}, "sites": [["K", "2a", 0, 0, 0], ["K", "4g", 0, 0.3359, 0], ["Sr", "4h", 0, 0.1669, 0.5], ["Sb", "2d", 0, 0.5, 0.5], ["O", "4i", 0.287, 0, 0.6869], ["O", "8j", 0.2011, 0.362, 0.6889]], "relaxed_in": "r²SCAN", "starting_structure": "a calculated one from the Alexandria database"}, "values": {"filled_shells": {"K 3p": {"electrons_per_atom": 6.0, "centre_eV": -12.47, "lower_mark_eV": -12.8, "upper_mark_eV": -12.2}, "Sb 5s": {"electrons_per_atom": 0.8, "centre_eV": -6.73, "lower_mark_eV": -7.9, "upper_mark_eV": -6.7}, "Sb 5p": {"electrons_per_atom": 1.1, "centre_eV": -3.37, "lower_mark_eV": -3.5, "upper_mark_eV": -3.2}, "O 2p": {"electrons_per_atom": 5.2, "centre_eV": -1.13, "lower_mark_eV": -3.4, "upper_mark_eV": -0.2}}, "shares_within_0.3_eV_of_the_valence_band_top_percent": {"O 2p": 95, "Sr 4d": 2, "the rest": 3}, "shares_within_0.3_eV_of_the_conduction_band_bottom_percent": {"O 2p": 13, "Sr 4d": 11, "Sb 5s": 11, "the rest": 65}, "shares_of_the_highest_filled_state_percent": {"O 2p": 97, "the rest": 3}, "shares_of_the_lowest_empty_state_percent": {"Sr 4d": 11, "Sb 5s": 10, "O 2p": 10, "the rest": 69}}, "ground_state": {"method": "r²SCAN", "program": "our DFT code", "energy_above_hull_meV_per_atom": 0, "magnetic_order": "none"}, "notes_on_the_results": {"notes": ["The highest energy at which K 3p holds most of the states is −12.18 eV, and the next band begins 5.35 eV above that.", "The rest of the states lies in shells that aren't named, such as most elements' outer s, or in no orbital, as between the atoms. At the conduction-band bottom it is so large that the named shells are a poor description. Most metals' empty p shells aren't projected on, so their neighbours' counts and shares take in part of that weight."]}, "run_times": {"this_property": ["Our DFT code, r²SCAN single point with density of states, 2 runs (12 atoms, 100 k-points, 1,089-point k-mesh for the density of states): 16 to 19 s each on 16 vCPUs (AMD EPYC).", "Of these, the runs added for the analysis of the shells (methods run: r²SCAN) used 4.3 vCPU-minutes.", "Of these, the runs added for the analysis of the band edges (methods run: r²SCAN) used 5.1 vCPU-minutes.", "A calculation may also rest on runs that weren't added for it."]}}